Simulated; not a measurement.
{"film": "amorphous In–Ge oxide (In:Ge = 5:1)", "defect": "a proton", "series": "Protons in whole cells of amorphous oxides, from film to film", "method": "Plane-wave PAW DFT in our DFT code, at the one k-point (¼, ¼, ¼) and at the film's own fixed lattice. r²SCAN found the structures, with the middle of a smooth cutoff at 330 eV in the searches and then at 540 eV. HSE06, DD-PBE0 and HISS are single points at those structures, at 510 eV. DD-PBE0 has 1/ε∞ = 0.26 of exact exchange, by the film's calculated ε∞, and HISS is a double range-separated hybrid. An even number of electrons was relaxed without spin, and then tested for a lower magnetic state in r²SCAN, but not in the hybrids. \"HSE06, relaxed\" has each structure converged again in HSE06. The search alone was at the k-point (½, ½, ½). A site is named by the metals about its O in the perfect film. The proton was relaxed from three starts on every O, and from more on the lower ones, with no anneal of the film. The hydride was relaxed in holes throughout the cell, and again about the lowest. A minimum or a hop wasn't kept if its atoms that move over 0.5 Å are 20 or more, and form a chain across the cell, and so join their own images. A glass can relax for good when it's disturbed. So at low or limiting minima the defect was undone and the film relaxed, and any gain of over 0.05 eV was added back there, and at each minimum that is nearer to that film than to the first. That test can miss a gain, so a low site may still owe some of its depth to one. It can also find a gain that a form hadn't taken, which puts that form too high. At −1, H was also searched throughout the cell as a hydroxyl beside two electrons that metals trap, mostly by drawing two metals together as the O between them made way, or by making room for a lone pair on any Sn, Sb or Ge. That search was at (¼, ¼, ¼), and passed over any form whose undoing left the glass itself lower. Each such form has its own correction for images. It had no hops, so how fast it arises is unknown. Hops between those minima were then tried in rounds, the likeliest to carry the flow first, by nudged elastic bands or from guessed saddles, and each saddle was converged and relaxed down both sides. It gets the lesser of their gains, and lies no lower than either. A converged elastic band also joins its own ends, at its top, and a low one that failed to was run longer, with twice the images. A band can step over a narrow saddle or a gain, or pass through a minimum or a hop that spans the cell, and so may join its ends too low. The search paired only minima whose O lie within 3.5 Å in the perfect film, and tried at most two hops between two O. But the film can shift two O together, so a last stage also allowed pairs whose O lie further apart, and any hop that was guessed to be low. It tried those that were likely to lower the way across, in up to six rounds. The long-range barrier is the top of the lowest way that was found from a site to its own periodic image, over the cell's lowest site, without the zero-point energy. The diffusivity D is that of one defect in equilibrium on the whole periodic network, as the mean of three axes. The search aims at the lowest way in any direction, so D is often that of one channel, which repeats from cell to cell. Rates are from harmonic transition-state theory with quantum modes and no thermal expansion, times Skodje and Truhlar's tunnelling factor for a parabolic barrier. A prefactor is one saddle's rate divided by exp(−barrier/kT), so it includes the zero-point energy, which the barrier leaves out. Every method's rate has r²SCAN's prefactor, in which any other mode within 15 cm⁻¹ of zero counts as 15. The modes are the whole cell's, at the search's settings. A site's share of the time includes its vibrations' free energy, and a rate from the lowest site counts only for that site's share. Only the sites and saddles that matter most were converged at 540 eV, and have their own hybrids and modes. The rest keep the search's energies, moved as those moved on average, though a hybrid can reorder them by a few tenths of an eV. A step's free energy is never taken as lower than that of either end. Where unconverged minima more than halved D in that way, the weightiest were converged too. A missed hop would make D too low, and a missed deeper site too high. A real film also has rarer and deeper sites than one cell, and other defects that trap, so fewer defects should move more slowly there. A formation energy has the Fermi level at the same method's conduction edge, with the atoms at rest, counts O from ½O₂ and H from ½H₂, and has Kumagai and Oba's correction for a charge's images, as the mean over the cell's converged structures at that charge. The level is the Fermi level at which the lowest forms that were found at the two charges tie, wherever they lie in the cell. It's counted from that edge, so one in the gap is negative. D at the edge is for the Fermi level at the conduction edge, if the proton freely becomes the cell's lowest hydride or, where that was searched, its lowest hydroxyl beside two trapped electrons, which are assumed not to move. It counts H's own three modes in each. A hydride can in fact hop, which may raise it by several decades where the (+1/−1) level is in the gap, while a lower form at −1 would lower it. A metal counts as bonded to O and to H within 2.65 and 2.45 Å for In and 2.35 and 2.1 Å for Ge. A bond to O is broken or made if it passes that by 0.15 Å on both sides.", "film's_making": "The film is modelled by 6 cubic and periodic cells of 155 atoms, with no surface and no hydrogen of their own. They're fully oxidised (In at +3, Ge at +4), so no cation dopes them, and they have no carriers. A learned potential cooled each from a melt, at 30 K/ps from 1,900 to 700 K, at no pressure. Its cations began mixed at random, and cells so small can't show whether they would separate. 1 more of this film's cells was dropped for beginning to crystallise. r²SCAN relaxed the cells to zero pressure, though a cube keeps a shear stress, mostly of 1 to 2 GPa, and aged them: it put a vacancy (neutral, and +2) or a proton at each O, or a hydride beside each metal atom, relaxed, undid that and relaxed again, and kept forms that were over 0.04 eV lower with no O–O or metal–metal bond. A wider search can still find lower ones. A sputtered or ALD film isn't made so, and its structure may differ.", "known_errors": "The following tests are of the same methods in amorphous In–Ga–Zn oxides, and not in this film. In six cells of different compositions, r²SCAN's search went on with more starts at every O and about 70% more hops, but within its limits on which minima it pairs. That moved the barrier by at most 0.04 eV (3%), and D at 300 °C by at most 0.4 of a decade. An anneal by a learned potential, of 32 ps at up to 900 K, then led to a deeper site in two, by 0.12 and 0.18 eV (9 and 15% of the barrier, and about a decade in D), or in all six, by up to 0.5, if changes that span the cell count. In 14 cells the lowest site and the two weightiest saddles were converged again in a cell eight times as large, in r²SCAN at the lower cutoff and with no new search. The heights of 27 saddles moved by 0.12 eV (root mean square; 9% of the mean barrier), and by up to 0.3, while 1 didn't converge. None of those cells was of lowered density. Some of a site's depth in a hybrid may be a gain of the film's that r²SCAN lacks. The remaining tests were of single hops in such films. At the full cutoff and with opposite finite differences, 12 hops' r²SCAN prefactors moved by 0.08 of a decade (root mean square; 20%), but the harmonic approximation itself wasn't tested. At the same structures, 31 r²SCAN barriers differed in VASP by 0.05 eV (root mean square; 6%). Against the RPA at the same structures, 36 barriers of defects with H were on average 12% lower in r²SCAN, and 7 to 8% in HSE06 and DD-PBE0, while HISS's scattered by 12%. For 24 of bare vacancies, the root mean square difference was 5% in HSE06 and DD-PBE0, 10% in r²SCAN and 14% in HISS.", "lab_check": "Nothing that this method gives for defects in this film has been checked against measurements. Against six measured amorphous oxides with Sn or Mg, HSE06's gaps were on average 31% too narrow, and HISS's and DD-PBE0's 12 and 15% off (root mean squares). What follows is of the same method in oxides of In, Ga and Zn alone. For H⁺ in crystalline In₂O₃, HSE06's diffusivity at 450 °C was 6 times the measured one, within our bar of 30 times, but its activation energy was 44% (0.21 eV) too high, which misses our bar of 25%. In amorphous InGaZnO₄, HSE06's diffusivity (a geometric mean of eight cells) was off from four measured ones by a factor of 12 (from the logarithms' root mean square), within the bar of 30, being about 12 times too low at 100 °C and 19 times too high at 400. Its activation energy was 54% (0.44 eV) over the slope through those four, which misses the bar of 25%, and the other methods' were 46 to 68% over. The search was widened after the first comparison, in which HSE06 had a factor of 14 and 61%. The four are from one study, by way of a later paper's figure, of films rich in H whose ratio we took to be 1:1:1, and don't lie on one line: deuterium's slope up to 200 °C is 0.89 eV, and H's from 300 °C is 1.29. In crystalline ZnO, where we set no bar as measured slopes disagree, HSE06's diffusivity at 300 °C was about 85 times two measured ones, which traps may lower. Models of films' anneals and transistors' drift that were built on like calculations have missed their tests against measurements.", "cell": {"name": "cell 5", "atoms": "In50 Ge10 O95", "side_Å": 12.77, "film's_density_g/cm³": 6.45, "defects_per_cm³": "5e+20"}, "search": "426 relaxations and 360 tried hops gave 282 minima and 245 saddles that were kept. Of those, 5 sites and 9 tops were converged at 540 eV and kept, which in r²SCAN at 300 °C have 99% of the defect's time and 73% of the resistance. The main ones are given.", "lowest_sites": [{"site": "O 113 (In3)", "hydrogen": [{"nearest_O_Å": 0.965, "next_O_Å": 2.56, "between_those_O_Å": 2.89, "nearest_O's_metals": "In at 2.16 Å (6 O), In at 2.16 Å (6 O), In at 2.44 Å (6 O)", "Bader_charge_e": 0.58}], "film's_change": {"furthest_move": "In by 0.54 Å", "move_over_0.5_Å": "1 In", "bonds_broken": "1 In–O", "bonds_made": "1 In–O"}, "over_the_lowest_eV": {"r²SCAN": 0.0, "HSE06": 0.0, "DD-PBE0": 0.0, "HISS": 0.0, "HSE06, relaxed": 0.0}, "share_of_the_defect's_time_in_r²SCAN": {"100 °C": "65%", "400 °C": "50%"}}, {"site": "O 113 (In3)", "hydrogen": [{"nearest_O_Å": 0.965, "next_O_Å": 2.62, "between_those_O_Å": 2.82, "nearest_O's_metals": "In at 2.15 Å (6 O), In at 2.16 Å (6 O), In at 2.51 Å (6 O)", "Bader_charge_e": 0.57}], "film's_change": {"furthest_move": "O by 0.20 Å"}, "over_the_lowest_eV": {"r²SCAN": 0.04, "HSE06": 0.02, "DD-PBE0": 0.02, "HISS": 0.03, "HSE06, relaxed": 0.01}, "share_of_the_defect's_time_in_r²SCAN": {"100 °C": "17%", "400 °C": "24%"}}], "lowest_way_across_in_r²SCAN": {"steps": 18, "sites": "O 107 (In3), O 145 (In3), O 63 (In2Ge), O 76 (In4), O 113 (In3), O 88 (In3), O 152 (In2Ge), O 133 (In3), O 100 (In3), O 107 (In3)"}, "limiting_steps": [{"step": "the proton moves to another O, with its O–H bond whole at the top", "top": "a saddle", "sites": ["In3", "In3"], "H_moves_Å": 1.2, "film's_change": {"furthest_move": "In by 0.69 Å", "move_over_0.5_Å": "1 In", "bonds_broken": "2 In–O", "bonds_made": "1 In–O"}, "hydrogen": [{"nearest_O_Å": 0.998, "next_O_Å": 1.64, "between_those_O_Å": 2.49, "nearest_O's_metals": "In at 2.11 Å (5 O), In at 2.13 Å (5 O), In at 2.28 Å (6 O)", "Bader_charge_e": 0.61}], "atoms_within_3.5_Å_of_the_moving_H_xyz": "H 0.00 0.00 0.00; O 0.74 0.25 -0.62; O -0.56 -1.30 0.83; In 0.52 -1.73 -1.31; O 0.17 1.44 1.88; In 2.04 0.57 1.23; In -1.73 0.27 1.82; In 0.68 2.31 -1.17; O -1.21 -1.32 -2.41; O -2.70 1.09 -1.41; O 2.48 2.17 -0.10", "imaginary_wavenumber_cm⁻¹": 60, "over_the_lowest_site_eV": {"r²SCAN": 1.15, "HSE06": 1.14, "DD-PBE0": 1.15, "HISS": 1.25, "HSE06, relaxed": 1.13}, "prefactor_from_r²SCAN's_lowest_site_THz": {"100 °C": 1.0, "200 °C": 0.9, "300 °C": 0.83, "400 °C": 0.78}, "share_of_the_network's_resistance_in_r²SCAN": {"100 °C": "52%", "400 °C": "18%"}, "sets_the_barrier_in": ["r²SCAN", "HSE06", "DD-PBE0", "HISS", "HSE06, relaxed"]}, {"step": "the proton moves to another O", "top": "a saddle", "sites": ["InGe", "In2Ge"], "H_moves_Å": 2.97, "film's_change": {"furthest_move": "In by 0.78 Å", "move_over_0.5_Å": "1 In and 1 O", "bonds_broken": "2 In–O", "bonds_made": "3 In–O"}, "hydrogen": [{"nearest_O_Å": 1.073, "next_O_Å": 1.46, "between_those_O_Å": 2.46, "nearest_O's_metals": "Ge at 1.80 Å (4 O), In at 2.07 Å (5 O)", "Bader_charge_e": 0.65}], "atoms_within_3.5_Å_of_the_moving_H_xyz": "H 0.00 0.00 0.00; O -0.68 -0.05 -0.83; O 0.41 -0.30 1.37; In -2.34 -0.21 0.40; Ge -0.64 1.20 -2.13; Ge 0.09 0.93 2.58; O -1.42 1.44 1.85; O 1.05 0.95 -2.54; O 2.50 1.65 -0.14; In 1.65 -1.99 1.53; O 2.30 -1.90 -0.50; In 1.89 -1.03 -2.44; O -1.13 2.80 -1.63", "imaginary_wavenumber_cm⁻¹": 108, "over_the_lowest_site_eV": {"r²SCAN": 1.35, "HSE06": 1.37, "DD-PBE0": 1.38, "HISS": 1.52, "HSE06, relaxed": 1.37}, "prefactor_from_r²SCAN's_lowest_site_THz": {"100 °C": 78.0, "200 °C": 46.0, "300 °C": 32.0, "400 °C": 25.0}, "share_of_the_network's_resistance_in_r²SCAN": {"100 °C": "7%", "400 °C": "24%"}}, {"step": "the proton moves to another O", "top": "a saddle", "sites": ["In3", "In4"], "H_moves_Å": 2.43, "film's_change": {"furthest_move": "O by 1.17 Å", "move_over_0.5_Å": "4 O and 1 In", "bonds_broken": "3 In–O", "bonds_made": "2 In–O"}, "hydrogen": [{"nearest_O_Å": 1.208, "next_O_Å": 1.31, "between_those_O_Å": 2.44, "nearest_O's_metals": "In at 2.07 Å (5 O), In at 2.14 Å (6 O), In at 2.24 Å (6 O)", "Bader_charge_e": 0.59}], "atoms_within_3.5_Å_of_the_moving_H_xyz": "H 0.00 0.00 0.00; O -0.17 0.81 -0.88; O 0.04 -0.34 1.26; In -0.14 1.83 1.11; O -2.09 -1.38 -0.28; O 2.22 1.29 0.24; Ge 2.68 -0.36 -0.26; In -2.04 0.54 -1.74; O -2.19 1.39 0.97; In -2.10 -0.58 1.76; O 2.10 -0.42 -1.94; In 1.38 1.85 -1.92; Ge -1.10 -2.78 -0.74; O 2.55 -1.73 0.76; In 1.43 -1.57 2.43; O -0.06 -2.40 -2.17; O -0.12 -3.28 0.58", "imaginary_wavenumber_cm⁻¹": 1242, "over_the_lowest_site_eV": {"r²SCAN": 1.35, "HSE06": 1.36, "DD-PBE0": 1.37, "HISS": 1.45, "HSE06, relaxed": 1.35}, "prefactor_from_r²SCAN's_lowest_site_THz": {"100 °C": 220.0, "200 °C": 66.0, "300 °C": 34.0, "400 °C": 22.0}, "share_of_the_network's_resistance_in_r²SCAN": {"100 °C": "18%", "400 °C": "9%"}}], "long-range_barrier_eV": {"r²SCAN": 1.15, "HSE06": 1.14, "DD-PBE0": 1.15, "HISS": 1.25, "HSE06, relaxed": 1.13}, "its_range_across_methods": {"eV": 0.12, "percent_of_their_mean": 10}, "that_barrier_plus_the_lowest_site's_formation_energy_eV": {"r²SCAN": -0.47, "HSE06": -0.32, "DD-PBE0": 0.02, "HISS": 0.09, "HSE06, relaxed": -0.27}, "level_(+1/−1)_between_the_lowest_forms,_with_H⁻_alone_at_−1,_from_the_conduction_edge_eV": {"r²SCAN": 1.41, "HSE06": 1.19, "DD-PBE0": 0.84, "HISS": 0.72, "HSE06, relaxed": 1.13}, "that_level_with_the_lower_of_H⁻_and_a_hydroxyl_beside_two_trapped_electrons_eV": {"r²SCAN": 0.85, "HSE06": 0.74, "DD-PBE0": 0.41, "HISS": 0.42, "HSE06, relaxed": 0.61}, "methods_agree_on_that_one's_sign": true, "note_on_it": "In r²SCAN it rests on a shallow trap, whose electrons the band may take in a larger cell.", "diffusivity": {"100 °C": {"log10_of_D_in_cm²/s": {"r²SCAN": -17.8, "HSE06": -17.7, "DD-PBE0": -17.9, "HISS": -19.1, "HSE06, relaxed": -17.8}, "range_in_decades": 1.4, "log10_of_D_at_the_edge": "the same", "proton's_over_deuteron's_in_r²SCAN": 1.5}, "200 °C": {"log10_of_D_in_cm²/s": {"r²SCAN": -14.5, "HSE06": -14.5, "DD-PBE0": -14.6, "HISS": -15.5, "HSE06, relaxed": -14.5}, "range_in_decades": 1.0, "log10_of_D_at_the_edge": "the same", "proton's_over_deuteron's_in_r²SCAN": 1.5}, "300 °C": {"log10_of_D_in_cm²/s": {"r²SCAN": -12.3, "HSE06": -12.3, "DD-PBE0": -12.4, "HISS": -13.2, "HSE06, relaxed": -12.4}, "range_in_decades": 0.9, "log10_of_D_at_the_edge": "the same", "proton's_over_deuteron's_in_r²SCAN": 1.5}, "400 °C": {"log10_of_D_in_cm²/s": {"r²SCAN": -10.8, "HSE06": -10.8, "DD-PBE0": -10.9, "HISS": -11.5, "HSE06, relaxed": -10.8}, "range_in_decades": 0.7, "log10_of_D_at_the_edge": "the same", "proton's_over_deuteron's_in_r²SCAN": 1.5}}, "Arrhenius_fit_of_D": {"activation_energy_eV": {"r²SCAN": 1.17, "HSE06": 1.15, "DD-PBE0": 1.17, "HISS": 1.26, "HSE06, relaxed": 1.15}, "log10_of_D0_in_cm²/s": {"r²SCAN": -2.0, "HSE06": -2.2, "DD-PBE0": -2.2, "HISS": -2.1, "HSE06, relaxed": -2.2}}, "notes": ["The defect was undone at 52 minima of charge +1, and the film gained under 0.05 eV at each.", "At 1 of the converged sites and tops the run in relaxed HSE06 failed or moved away, so the HSE06 single point stands in, plus the others' mean change on relaxing."], "run_times": ["rough r²SCAN relaxations of a search, in our DFT code, 58 runs (155 atoms): 36 to 271 s each on 4 vCPUs (AMD EPYC, AMD EPYC 9755, Intel Xeon).", "rough r²SCAN searches for saddles, from guesses or nudged elastic bands, with their descents, in our DFT code, 354 runs (156 atoms): 107 to 3,176 s each on 4 vCPUs (AMD EPYC, AMD EPYC 9755, Intel Xeon).", "rough r²SCAN nudged elastic bands with twice the images, and their saddles and descents, in our DFT code (156 atoms): 539 s on 8 vCPUs (AMD EPYC 9755).", "r²SCAN relaxation and single point, in our DFT code, 6 runs (156 atoms): 263 to 598 s each on 8 vCPUs (AMD EPYC 9755, Intel Xeon).", "single points in HSE06, DD-PBE0, HISS, with the search for lower states, in our DFT code, 14 runs (156 atoms): 36 to 70 s each on one H100.", "HSE06 relaxation and single point, in our DFT code, 6 runs (156 atoms): 21 to 28 s each on one H100.", "the whole cell's rough r²SCAN force constants, by finite differences, in our DFT code, 13 runs (156 atoms): 114 to 150 s each on one H100.", "r²SCAN saddle search and single point, in our DFT code, 8 runs (156 atoms): 209 to 764 s each on 8 vCPUs (AMD EPYC, Intel Xeon).", "HSE06 saddle search and single point, in our DFT code, 8 runs (156 atoms): 28 to 58 s each on one H100.", "the molecule H₂ in each method, in our DFT code (2 atoms): 46 s on one H200."]}